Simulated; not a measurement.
{"formula": "BaPdAg2In4", "space_group": "R-3m", "property": "electric field gradients and quadrupole couplings", "method": {"name": "r²SCAN", "program": "our DFT code", "known_error": "In our tests on 74 crystals, 83 quadrupole couplings of various elements lay typically 10% from the measured ones, and within 25% four times in five, though small ones can be far off."}, "notes": ["The gradients are for atoms at rest. Vzz is the tensor's principal value of largest size. A coupling is the size of eQVzz/h, for the isotope's tabulated quadrupole moment Q (Stone, IAEA, INDC(NDS)-0833, 2021). A site's number counts its element's sites in the structure's order.", "Spin–orbit coupling is left out, which can move the gradients at and beside In. In our tests it moved some heavy elements' by next to nothing, and Bi's in Bi₂Se₃ by over half.", "The gradient at Pd is what is left of large parts that cancel. In our repeats of gradients over 0.3 × 10²¹ V/m² that passed our other checks, our DFT code's and VASP's sizes differed by over a quarter at 3 of 36 sites of Pd and 12 of 55 of Pt."], "caution": "Some of these results are doubtful; see the notes after them.", "values": {"sites": {"Ba": {"Vzz_1e21_V_per_m2": -0.36, "asymmetry": 0.0, "isotope": "137Ba", "quadrupole_coupling_size_MHz": 2.06, "highest_NQR_line_MHz": 1.03}, "Pd": {"Vzz_1e21_V_per_m2": -1.67, "asymmetry": 0.0, "isotope": "105Pd", "quadrupole_coupling_size_MHz": 26.7, "highest_NQR_line_MHz": 8.02}, "Ag": {"Vzz_1e21_V_per_m2": 0.96, "asymmetry": 0.0}, "In1": {"Vzz_1e21_V_per_m2": 7.71, "asymmetry": 0.0, "Vzz_axis": "along c (towards a neighbouring Ag)", "isotope": "115In", "quadrupole_coupling_size_MHz": 144, "highest_NQR_line_MHz": 24.0}, "In2": {"Vzz_1e21_V_per_m2": -6.25, "asymmetry": 0.0, "Vzz_axis": "along c (towards a neighbouring Pd)", "isotope": "115In", "quadrupole_coupling_size_MHz": 117, "highest_NQR_line_MHz": 19.4}}}, "structure": {"cell": {"a": 4.68, "c": 31.211}, "sites": [["Ba", "3a", 0, 0, 0], ["Pd", "3b", 0, 0, 0.5], ["Ag", "6c", 0, 0, 0.2326], ["In", "6c", 0, 0, 0.1348], ["In", "6c", 0, 0, 0.4078]], "relaxed_in": "r²SCAN", "starting_structure": "a calculated one from the Alexandria database"}, "ground_state": {"method": "r²SCAN", "program": "our DFT code", "energy_above_hull_meV_per_atom": 86, "magnetic_order": "none"}, "notes_on_the_results": {"notes": ["By Löwdin's projections, In1's p orbital along the axis of Vzz holds 0.67 electrons, and the two across it 0.76 each on average; In2's p orbital along the axis of Vzz holds 0.80 electrons, and the two across it 0.72 each on average. These counts move charge from anions to cations, so they compare only between sites with like neighbours, and to about 0.03 electron. In our tests an imbalance of under 0.2 electron followed the gradient poorly.", "At Ba, Pd and Ag, a coarser mesh of k-points may change the gradient by up to a quarter, or by 0.04 × 10²¹ V/m² where it is small."]}, "run_times": {"this_property": ["Our DFT code, r²SCAN single point with electric field gradients (8 atoms, 2,700 k-points): 18 s on 16 vCPUs (AMD EPYC).", "Our DFT code, r²SCAN single point with electric field gradients (8 atoms, 968 k-points): 28 s on 4 vCPUs (AMD EPYC).", "Our DFT code, r²SCAN single point (8 atoms, 578 k-points): 28 s on 4 vCPUs (AMD EPYC).", "Together these used 8.5 vCPU-minutes."]}}